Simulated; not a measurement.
{"property": "XPS core-level shifts at a defect", "host": "4H-SiC", "formula": "SiC", "space_group": "P6_3mc", "defect": "Be on a site of Si next to Ti on a site of Si", "symbol": "Be_Si–Ti_Si(-2)", "charge": -2, "series": ["Core-level shifts of Be in 4H-SiC", "Core-level shifts of Ti in 4H-SiC", "Core-level shifts of the host's atoms around a guest on a site of Si next to Ti on a site of Si in 4H-SiC"], "method": "Every value is calculated by DFT, and not measured, in the plane-wave PAW program VASP 6.6.1. The cell has 160 sites, on a lattice from r²SCAN in our DFT code, with one mean-value k-point, a cutoff of 410 eV and the PAW files Be_GW, C, Si_GW and Ti_sv. The start is the lowest state of this charge in an earlier search of many sites, shapes and spins, in r²SCAN and HSE06. Its relaxation is in the meta-GGA r²SCAN, as a closed shell. That state's bonds, charges and core levels are used to choose at most three atoms, within 5.5 Å of the defect. On that structure, r²SCAN, the screened hybrid HSE06 and the GGA PBEsol give each one's binding energy as the difference of two total energies (ΔSCF), without and with a whole core hole. Its electron leaves the cell, the valence electrons relax, and the atoms and the other core electrons are held. The hole has no spin, and there is no spin–orbit coupling. Such an energy holds a constant of the PAW file, so only its shift is given, from a reference in the same supercell. Our own code aligns each cell with the perfect one by its far atoms' core levels, and takes out the potential of a charged defect's images, as Kumagai and Oba's point charges (Phys. Rev. B 89, 195205) in the crystal's calculated static permittivity. Bader charges are from critic2, with the smooth valence density summed in the whole density's basins, so they can differ from all-electron ones. The warm-ups start from neutral atoms' density, which in a charged cell draws a harmless warning from VASP's mixer (BRMIX).", "definitions": "A positive shift is to a higher binding energy. It's that between two peaks of one sample, with one Fermi level, in the limit of few defects. A defect that moves the Fermi level also moves all the peaks together, which isn't counted. A charged defect's own potential is counted, with no screening by free carriers or by a nearby defect of the other sign. The initial-state part is from the Kohn–Sham core level in the ground state, and the screening part is the rest, which is negative where the electrons screen the hole better than at the reference. The final state is the one that an SCF with a closed shell reached, and there are no satellites, widths or intensities. Few atoms lie beside a dilute defect, so a shift doesn't show that its peak could be seen. A small v is a vacancy.", "lab_check": "This method missed its lab check, whose mark was a mean miss of 25%. On 36 shifts of a host's atom with one or two known bonds changed, r²SCAN's mean miss was 0.63 eV, or 56% of the measured shifts' mean size (59% in HSE06 and 52% in PBEsol). Of the 34 that were measured at 0.3 eV or more, it gave 33 the right sign and 1 almost no shift, but it gave the smaller shift of Si–H in silicon the wrong sign. All are lines of O, C, Si, Ge or As, so no metal's line was checked, and none was measured at a lone defect in a bulk crystal. They are of the same bond at a surface, at an interface or in a film, where its strain, screening and charge differ. Our shift was too large in 13 of the 14 where our defect was charged (mostly O–H), and too small in 15 of the 22 where it was neutral. On 6 shifts between two forms of a guest, mostly in heavily doped or implanted samples, r²SCAN's mean miss was 2.55 eV (89%), with every sign right. Most of that miss is from two shifts in SiO₂ between forms of opposite charge, which it made about 2.5 times too large.", "known_error": "In our tests in r²SCAN, a cell about twice as large moved 35 shifts at 16 charged defects by a mean 0.02 eV (1.5% of their mean size) and at most 0.08, and 12 shifts at 6 neutral ones by a mean 0.04 eV (6%) and at most 0.15, at a deep defect in silicon. A cutoff of 600 eV with harder PAW files for the light elements moved 20 shifts by a mean 0.01 eV (0.7%). Like atoms' core levels in the perfect cells differ by up to 0.04 eV, and mostly by under 0.01, so a shift of under 0.1 eV means little. Searching 61 defects again, with three times the random moves, found a lower state at 7 of their 183 stable charges (4%).", "notes": ["For Be 1s, r²SCAN's initial-state shifts are rough, and so are its screening parts. The whole shifts aren't affected."], "lines": [{"line": "Be 1s", "atom": "Be1", "which": "the defect's own Be", "neighbours_in_r²SCAN": "4 C at 1.88 to 1.92 Å", "Bader_charge_in_r²SCAN_e": 1.64, "against": "the line of Be_Si(-2) in the same crystal", "shift_eV": {"r²SCAN": 0.16, "HSE06": 0.16, "PBEsol": 0.16}, "agreement_between_methods": "The three methods agree on the sign. They span 0.00 eV, or 0% of their mean size.", "alignment_and_images_included_in_r²SCAN_eV": 0.03, "reference_sites_in_r²SCAN": [{"neighbours": "4 C at 1.90 to 1.91 Å", "Bader_charge_e": 1.64}]}, {"line": "Ti 2p", "atom": "Ti2", "which": "the defect's own Ti", "neighbours_in_r²SCAN": "4 C at 1.93 to 2.09 Å", "Bader_charge_in_r²SCAN_e": 1.76, "against": "the line of Ti_Si(0) in the same crystal", "shift_eV": {"r²SCAN": -1.08, "HSE06": -1.09, "PBEsol": -1.05}, "agreement_between_methods": "The three methods agree on the sign. They span 0.04 eV, or 4% of their mean size.", "parts_in_r²SCAN_eV": {"initial_state": -1.08, "screening": 0.0}, "alignment_and_images_included_in_r²SCAN_eV": -0.73, "reference_sites_in_r²SCAN": [{"neighbours": "4 C at 2.00 to 2.02 Å", "Bader_charge_e": 1.77}]}, {"line": "C 1s", "atom": "C5", "which": "the C whose bonds the defect changes most, or one of several such, which is on or near a site of its own, 1.9 Å from the nearest part of the defect", "neighbours_in_r²SCAN": "2 Si at 1.81 Å, 1 Be at 1.91 Å and 1 Ti at 1.93 Å", "Bader_charge_in_r²SCAN_e": -2.43, "against": "the line of C on the same kind of site in the perfect crystal", "shift_eV": {"r²SCAN": -2.11, "HSE06": -2.11, "PBEsol": -1.99}, "shift_from_the_mean_line_of_all_its_sites_eV": {"r²SCAN": -2.14, "HSE06": -2.13, "PBEsol": -2.01}, "agreement_between_methods": "The three methods agree on the sign. They span 0.12 eV, or 6% of their mean size.", "parts_in_r²SCAN_eV": {"initial_state": -1.87, "screening": -0.24}, "alignment_and_images_included_in_r²SCAN_eV": -0.72, "reference_sites_in_r²SCAN": [{"is_this_atom's": true, "share": 0.5, "neighbours": "4 Si at 1.88 to 1.90 Å", "Bader_charge_e": -2.73, "shift_from_the_mean_eV": -0.03}, {"share": 0.5, "neighbours": "4 Si at 1.89 Å", "Bader_charge_e": -2.73, "shift_from_the_mean_eV": 0.03}]}], "structure_in_r²SCAN": {"shape": "One Be lies on a 4-fold site of Si, with 4 C at 1.88 to 1.92 Å. One Ti lies on a 4-fold site of Si, with 4 C at 1.93 to 2.09 Å. Those two atoms are 2.96 Å apart. The site of Si that holds Be is of kind 2 of 2, which has 4 C at 1.89 to 1.90 Å in the perfect crystal. The site of Si that holds Ti is of kind 1 of 2, which has 4 C at 1.88 to 1.89 Å in the perfect crystal.", "largest_force_eV_per_Å": 0.02, "triplet_above_the_closed_shell_at_this_structure_and_k_point_eV": 2.56, "nearest_and_most_shifted_atoms": {"columns": "atom, x, y and z (Å from the defect's middle), Bader charge (e), and initial-state shift (eV; Be 1s, C 1s, Si 2p and Ti 2p) from its own site in the perfect crystal, or for one of the defect's own atoms from its reference", "rows": ["Be1 0.765 0.442 -1.186 +1.64 +0.18", "Ti2 -0.765 -0.442 1.187 +1.76 -1.08", "C3 2.295 -0.466 -1.804 -2.75 -1.66", "C4 0.743 2.221 -1.805 -2.75 -1.67", "C5 0.858 0.495 0.726 -2.43 -1.87", "C6 -0.823 -0.474 -1.761 -2.74 -1.40", "C7 -0.788 -2.387 0.669 -2.55 -1.20", "C8 -2.461 0.512 0.670 -2.54 -1.19", "C9 -0.794 -0.456 3.275 -2.55 -0.97", "Si10 -0.794 -2.236 -1.197 +2.73 -0.93", "Si11 -2.335 0.431 -1.197 +2.73 -0.93", "Si12 2.249 3.072 -1.181 +2.73 -0.91", "Si13 3.784 0.413 -1.182 +2.73 -0.90", "Si14 2.278 -0.454 -3.643 +2.73 -0.87", "Si15 0.745 2.204 -3.643 +2.73 -0.87", "Si16 -0.790 -0.453 -3.623 +2.72 -0.75"]}, "references": {"Be_Si(-2)": "One Be lies on a 4-fold site of Si, with 4 C at 1.90 to 1.91 Å. The site of Si that holds Be is of kind 2 of 2, which has 4 C at 1.89 to 1.90 Å in the perfect crystal.", "Ti_Si(0)": "One Ti lies on a 4-fold site of Si, with 4 C at 2.00 to 2.02 Å. The site of Si that holds Ti is of kind 1 of 2, which has 4 C at 1.88 to 1.89 Å in the perfect crystal."}, "primitive_cell_Å": ["3.0779 0.0000 0.0000", "-1.5390 2.6655 0.0000", "0.0000 0.0000 10.0772"], "supercell_matrix": [[0, 4, 0], [2, -1, -1], [-5, -2, 0]], "nearest_image_Å": 12.3}, "run_times": ["r²SCAN relaxation in VASP, with core levels and a triplet's single point, 3 runs (160 atoms): 411 to 436 s each on 16 vCPUs (AMD EPYC, Intel Xeon).", "r²SCAN relaxation of the perfect cell in VASP, with core levels and Bader charges (160 atoms): 369 s on 16 vCPUs (AMD EPYC).", "r²SCAN single point in VASP, and its Bader charges in critic2, 4 runs (160 atoms): 214 to 319 s each on 16 vCPUs (AMD EPYC, Intel Xeon).", "r²SCAN single points without a core hole and with each, in VASP, from a semilocal warm-up, 4 runs (160 atoms): 388 to 1,300 s each on 16 vCPUs (AMD EPYC, Intel Xeon).", "HSE06 single point without a core hole, in VASP, from a semilocal warm-up, 4 runs (160 atoms): 354 to 651 s each on 16 vCPUs (AMD EPYC).", "HSE06 single point with a core hole, in VASP, from a semilocal warm-up, 7 runs (160 atoms): 361 to 1,147 s each on 16 vCPUs (AMD EPYC, Intel Xeon).", "PBEsol single points without a core hole and with each, in VASP, from a semilocal warm-up, 4 runs (160 atoms): 249 to 636 s each on 16 vCPUs (AMD EPYC, Intel Xeon).", "PBEsol single point without a core hole, in VASP, from a semilocal warm-up (160 atoms): 72 s on 16 vCPUs (AMD EPYC)."]}